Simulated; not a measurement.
{"formula": "Y6IrS4", "space_group": "Cmcm", "property": "relaxed structure and formation energy", "method": {"name": "r²SCAN", "program": "dft", "known_error": "On compounds other than oxides and halides in our tests, it missed measured formation enthalpies by 0.06 eV per atom and volumes by 1.6% on average. Its competing phases and elements may have used any of our builds. Put on one zero, their energies agreed within 0.13 meV per atom in nine of ten, but about one magnetic run in fifty ended in another state."}, "notes": ["A learned potential took the relaxation's first steps, and DFT finished it. No distortion of lower symmetry was looked for, except any that an order of spins or orbitals brings, so the crystal may be unstable against one.", "The values with spin–orbit coupling rest on a further run, with no atom moved and the spins started along c. All the others leave it out.", "The hull is built from a list of measured and predicted phases of these elements, in the same method. Most of those were relaxed by a learned potential and then loosely by DFT, which in a few left the potential's cell as it was.", "In our tests the cohesive energies of 22 transition metals missed by 0.4 eV per atom on average, and a compound carries its elements' errors in proportion.", "The states at the Fermi level are averaged over about 0.1 eV.", "A label such as Y1 counts that element's sites, in the structure's order.", "The formation energy is relative to hcp Y (ferromagnetic in r²SCAN, unlike the real metal; the moments lower that metal by about 40 meV per Y atom), fcc Ir and orthorhombic S₈.", "Our list of phases has no other structure of this formula, so none was compared."], "caution": "Some of these results are doubtful; see the notes after them.", "values": {"formation_energy_eV_per_atom": -1.861, "energy_above_hull_meV_per_atom": 0, "cohesive_energy_eV_per_atom": 5.83, "band_gap_eV": 0.0, "states_at_fermi_level_per_eV_per_atom": 0.41, "unenhanced_sommerfeld_coefficient_mJ_per_K2_per_mol_of_atoms": 0.96, "density_g_per_cm3": 5.68, "volume_Å3_per_atom": 22.69, "magnetic_order": "ferromagnetic", "kind_of_order_is_decided_in_this_method": false, "net_moment_μB_per_formula_unit": 0.42, "formation_energy_with_spin_orbit_eV_per_atom": -1.859, "band_gap_with_spin_orbit_eV": 0.0, "states_at_fermi_level_with_spin_orbit_per_eV_per_atom": 0.41, "dimensions_of_bonding": 3, "is_polar": false, "nearest_neighbours_Å": {"Y–S": 2.72, "Y–Ir": 2.77}, "neighbours": {"Y1": "6 S (2 at 2.72 and 4 at 2.75 Å) [YS₆ octahedron]", "Y2": "2 Ir at 2.77 Å and 2 S at 2.79 Å", "Y3": "5 S (2 at 2.75, 2 at 2.77 and 1 at 2.81 Å), 1 Ir at 3.47 Å and 2 Y at 3.68 Å [YS₅ square pyramid]", "Y4": "3 S (1 at 2.78 and 2 at 2.83 Å), 2 Ir at 2.91 Å and 3 Y (1 at 3.33 and 2 at 3.68 Å)", "Ir": "8 Y (2 at 2.77, 4 at 2.91 and 2 at 3.47 Å)", "S1 and S2": "6 Y at 2.72 to 2.83 Å"}, "shortest_distances_of_other_pairs_Å": {"Ir–Ir": 3.85}, "lowest_mixture_of_other_formulas": [{"formula": "Y7IrS5", "space_group": "Cmc2_1", "share_of_atoms": 0.946, "formation_energy_eV_per_atom": -1.921, "structure_is_from": "Alexandria"}, {"formula": "Y7Ir3", "space_group": "Pnma", "share_of_atoms": 0.03, "formation_energy_eV_per_atom": -0.713, "structure_is_by_analogy": true}, {"formula": "Y5Ir3", "space_group": "P4/ncc", "share_of_atoms": 0.024, "formation_energy_eV_per_atom": -0.832, "structure_is_from": "the Materials Project"}], "energy_above_that_mixture_meV_per_atom": -3}, "structure": {"cell": {"a": 3.852, "b": 12.91, "c": 20.075}, "sites": [["Y", "4a", 0, 0, 0], ["Y", "4c", 0, 0.1761, 0.25], ["Y", "8f", 0, 0.2716, 0.59], ["Y", "8f", 0, 0.4397, 0.1669], ["Ir", "4c", 0, 0.8306, 0.25], ["S", "8f", 0, 0.0859, 0.1236], ["S", "8f", 0, 0.3597, 0.0381]], "relaxed_in": "r²SCAN", "before_relaxation": {"source": "a guess, made by putting other elements into another crystal's structure, and relaxing or resizing it with learned potentials", "space_group": "Cmcm", "cell": {"a": 3.854, "b": 12.923, "c": 20.047}, "sites": [["Y", "4a", 0, 0, 0], ["Y", "4c", 0, 0.1731, 0.25], ["Y", "8f", 0, 0.2702, 0.5917], ["Y", "8f", 0, 0.4406, 0.1672], ["Ir", "4c", 0, 0.8308, 0.25], ["S", "8f", 0, 0.0865, 0.1233], ["S", "8f", 0, 0.3596, 0.0381]]}}, "notes_on_the_results": {"notes": ["Through its 2 to 6 S, each Y shares edges with 0 to 12 Y, and corners with 6 to 10 Y (Y–S–Y 83 to 179°). That count leaves out Ir.", "The relaxed crystal is itself among the listed phases, one built by analogy with a form of Y₆AuS₄.", "The magnetic order is undecided, since no order with opposed spins was tried. DFT often gives a metal weak moments that the real one lacks, so this one's may not be real."]}, "run_times": {"relaxation_and_ground_state": ["The learned potential PET-MAD, first guess at the structure, which DFT may not use (22 atoms): 21 s on 4 vCPUs (Intel Xeon).", "r²SCAN single point (22 atoms, 24 k-points, spin-polarised): 36 s on 4 vCPUs (AMD EPYC).", "r²SCAN single point, 4 runs (22 atoms): from 9 s (96 k-points, light settings) to 69 s (216 k-points, spin-polarised) on 16 vCPUs (AMD EPYC), summing to 2.0 min.", "r²SCAN relaxation (22 atoms, 80 k-points, spin-polarised, 5 steps): 71 s on 16 vCPUs (AMD EPYC).", "r²SCAN single point with band energies (22 atoms, 216 k-points, bands at 112 k-points, spin-polarised): 1.8 min on 16 vCPUs (AMD EPYC).", "r²SCAN single point with density of states (22 atoms, 54 k-points, 432-point k-mesh for the density of states, spin-polarised): 42 s on 16 vCPUs (AMD EPYC).", "r²SCAN+SOC single point with density of states (22 atoms, 54 k-points, 432-point k-mesh for the density of states): 3.0 min on 16 vCPUs (AMD EPYC).", "Together these used 2.4 vCPU-hours."]}}